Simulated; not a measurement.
{"formula": "K2TlNpCl6", "space_group": "P2_1/c", "property": "orbital make-up of the electronic states", "method": {"name": "r²SCAN+U (U = 1 eV on Np), with Löwdin's projections of the states", "program": "dft", "known_error": "We haven't tested it with a U on an f shell, and without a U another choice of orbitals often changes a share by 10 to 60% of itself, and typically moves a centre by 0.1 eV, or by 0.3 for an early metal's d and 0.7 for a metal's p."}, "notes": ["The DFT code projects the states on free atoms' orbitals, made orthogonal by Löwdin's method, and our own script averages over energy, so counts and shares are approximate.", "A shell's centre is the mean energy of the middle 80% of its filled states, over all its element's atoms, and its marks are the means around their 10% and 90% points. Its count includes its share of the bonds, so a formally empty shell has one too.", "Energies are from the valence-band top, and states are counted down to −12 eV, or −17 for K 3p, Tl 6s, Tl 6p, Np 6d and Cl 3p. A shell may have gaps between its marks, so its centre is a mean and needn't be a level. Weight in a distant band can pull a mark far out, and the centre too.", "The U lowers the filled states of the shell that it acts on and raises the empty ones, so these figures depend on its size.", "In reality the 5f states of Np are much changed by spin–orbit coupling and by correlation, which are left out, so their figures are only a rough guide.", "The shares of the highest filled and the lowest empty state are means over any states that are degenerate with them. Those within 0.3 eV can differ, since a flatter band nearby can outweigh that state.", "The rest of the states lies in shells that aren't named, such as most elements' outer s, or in no orbital, as between the atoms. Most metals' empty p shells aren't projected on, so their neighbours' counts and shares take in part of that weight.", "The d shell of Np is wide enough to take in part of the neighbours' states, so its weight in the filled states can be too high.", "These states are calculated without spin–orbit coupling, which would split Tl 6p.", "The remaining notes are on the crystal's structure and ground state.", "The ground state's moments on neptunium are the spins alone, without the orbital moments that spin–orbit coupling brings. The real moments on neptunium, and their order, may be quite different, or they may vanish.", "With spin–orbit coupling a gap in r²SCAN+U is usually too narrow, so it needn't be nearer the real one than the gap without.", "r²SCAN+U can choose the wrong magnetic order, or give one to a crystal that really has none."], "caution": "The crystal's structure or ground state is in some doubt; see the notes after the results.", "values": {"filled_shells": {"K 3p": {"electrons_per_atom": 6.0, "centre_eV": -13.47, "lower_mark_eV": -13.5, "upper_mark_eV": -13.4}, "Tl 6s": {"electrons_per_atom": 1.9, "centre_eV": -4.34, "lower_mark_eV": -5.6, "upper_mark_eV": -1.8}, "Tl 6p": {"electrons_per_atom": 0.7, "centre_eV": null, "lower_mark_eV": null, "upper_mark_eV": -2.9}, "Np 6d": {"electrons_per_atom": 1.7, "centre_eV": null, "lower_mark_eV": null, "upper_mark_eV": -3.2}, "Np 5f": {"electrons_per_atom": 4.2, "centre_eV": -0.31, "lower_mark_eV": -2.0, "upper_mark_eV": -0.1}, "Cl 3p": {"electrons_per_atom": 5.5, "centre_eV": -3.15, "lower_mark_eV": -4.0, "upper_mark_eV": -2.5}}, "shares_within_0.3_eV_of_the_valence_band_top_percent": {"Np 5f": 90, "Cl 3p": 8, "the rest": 1}, "shares_within_0.3_eV_of_the_conduction_band_bottom_percent": {"Np 5f": 94, "Cl 3p": 2, "Tl 6p": 1, "the rest": 2}, "shares_of_the_highest_filled_state_percent": {"Np 5f": 84, "Cl 3p": 13, "Tl 6s": 2, "the rest": 1}, "shares_of_the_lowest_empty_state_percent": {"Np 5f": 95, "Tl 6p": 3, "Cl 3p": 1, "the rest": 2}, "other_spins_edge_below_the_valence_band_top_eV": 1.64, "other_spins_edge_above_the_conduction_band_bottom_eV": 0.56, "top_and_bottom_have_opposite_spins": false}, "structure": {"cell": {"a": 7.474, "b": 8.164, "c": 12.797, "beta": 122.78}, "sites": [["K", "4e", 0.2078, 0.0824, 0.7423], ["Tl", "2a", 0, 0, 0], ["Np", "2d", 0.5, 0, 0.5], ["Cl", "4e", 0.1411, 0.1744, 0.4374], ["Cl", "4e", 0.2563, 0.7179, 0.4165], ["Cl", "4e", 0.4157, 0.0732, 0.2672]], "relaxed_in": "r²SCAN+U (U = 1 eV on Np)", "starting_structure": "a calculated one from the Alexandria database"}, "ground_state": {"method": "r²SCAN+U", "program": "dft", "energy_above_hull_meV_per_atom": 37, "magnetic_order": "ferromagnetic", "kind_of_order_is_decided_in_this_method": false}, "notes_on_the_results": {"notes": ["Part of Tl 6p lies far down, among the s bands, which pull its lower mark down to −15.3 eV, and can pull its centre too, which comes out at −5.70 eV, so neither is given as a value.", "Part of Np 6d lies far down, among the s bands, which pull its lower mark down to −15.4 eV, and can pull its centre too, which comes out at −5.71 eV, so neither is given as a value.", "The highest energy at which K 3p holds most of the states is −13.38 eV, and the next band begins 2.40 eV above that.", "The remaining notes are on the crystal's structure and ground state.", "The magnetic order is undecided, since the lowest states are too close to rank with confidence. The spins lie 7.5 Å or more apart and hardly couple, so they would be paramagnetic at all but the lowest temperatures.", "The electrons with a U may settle in several states, and this is the lowest that a search found in this cell."]}, "run_times": {"this_property": ["r²SCAN+U single point with density of states (20 atoms, 36 k-points, 336-point k-mesh for the density of states, spin-polarised): 4.5 min on 16 vCPUs (Intel Xeon)."]}}